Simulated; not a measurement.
{"formula": "Ba2WO5", "space_group": "Pnma", "property": "Seebeck coefficient against doping and temperature", "of": {"carriers": "electrons"}, "method": {"name": "Boltzmann equation at a constant relaxation time, on r²SCAN's bands with spin–orbit coupling", "program": "The DFT code and BoltzTraP2 26.3.1", "known_error": "In our only tests with gaps over 1 eV in r²SCAN, on three oxides and TiCoSb, whose gaps reach 2.2 eV, it fell short of all 14 measured coefficients, typically by a third. Our checks add no k-points between the lines that a note describes, so a value can occasionally be off by several times what they show, above all where many bands cross near an edge, as in a supercell."}, "notes": ["Each mass is that of one parabolic band with as many electrons and the same conductivity or Seebeck coefficient.", "While one sign of carrier conducts, the coefficient depends on how the relaxation time changes with energy, and not on its length. The second set of values has scattering in proportion to the density of states, which in doped crystals missed measurements by more, nearly always falling short, and sometimes had the wrong sign.", "The highest power factor is sought among the dopings of 10¹⁷ to 10²¹ per cm³ that give the coefficient the carriers' own sign, and leave the Fermi level within 0.5 eV of the gap.", "Doping only moves the Fermi level in the static crystal's bands, which is crude at 10²¹ per cm³. Phonon drag and polarons are left out, and whether the crystal can be so doped or so heated isn't calculated.", "The remaining notes are on the crystal's structure and ground state.", "In a wide-gap oxide of Ti, V, Nb, Ta, Mo or W, the gap in r²SCAN is typically 0 to 15% below the measured edge of absorption, by our tests."], "caution": "Some of these results are doubtful; see the notes after them.", "values": {"net_doping_per_cm3": [1e+18, 1e+19, 1e+20, 1e+21], "seebeck_coefficient_microvolt_per_K": {"300 K": [-675, -476, -278, -82], "600 K": [-720, -521, -322, -117], "900 K": [-740, -541, -342, -136]}, "seebeck_coefficient_with_scattering_by_density_of_states_microvolt_per_K": {"300 K": [-674, -476, -281, -103], "600 K": [-738, -540, -342, -140], "900 K": [-756, -557, -358, -149]}, "seebeck_coefficient_by_axis_microvolt_per_K": {"a": {"300 K": [-624, -425, -225, -8], "600 K": [-656, -458, -258, -40], "900 K": [-694, -496, -297, -112]}, "b": {"300 K": [-679, -480, -282, -85], "600 K": [-723, -525, -326, -120], "900 K": [-741, -543, -344, -136]}, "c": {"300 K": [-647, -448, -249, -26], "600 K": [-674, -475, -275, -57], "900 K": [-705, -507, -308, -114]}}, "conductivity_over_relaxation_time_1e18_per_ohm_m_s": {"300 K": [0.017, 0.16, 1.6, 15], "600 K": [0.015, 0.15, 1.5, 14], "900 K": [0.014, 0.14, 1.3, 12]}, "conductivity_over_relaxation_time_by_axis_1e18_per_ohm_m_s": {"a": {"300 K": [0.003, 0.029, 0.28, 1.3], "600 K": [0.0017, 0.017, 0.16, 0.91], "900 K": [0.0012, 0.012, 0.11, 0.74]}, "b": {"300 K": [0.045, 0.45, 4.5, 43], "600 K": [0.042, 0.42, 4.2, 40], "900 K": [0.039, 0.39, 3.9, 36]}, "c": {"300 K": [0.0011, 0.011, 0.1, 0.68], "600 K": [0.00071, 0.0071, 0.069, 0.46], "900 K": [0.00053, 0.0053, 0.051, 0.37]}}, "fermi_level_above_the_conduction_band_bottom_eV": {"300 K": [-0.15, -0.09, -0.02, 0.07], "600 K": [-0.33, -0.22, -0.09, 0.06], "900 K": [-0.53, -0.35, -0.17, 0.04]}, "conductivity_mass_in_electron_masses": {"300 K": [1.7, 1.7, 1.7, 1.9], "600 K": [1.9, 1.9, 1.9, 2.1], "900 K": [2.1, 2.1, 2.1, 2.3]}, "seebeck_mass_in_electron_masses": {"300 K": [4.1, 4.1, 4.0, 2.9], "600 K": [2.9, 2.9, 2.8, 2.2], "900 K": [2.2, 2.2, 2.2, 1.8]}, "highest_power_factor_over_relaxation_time_1e10_W_per_m_K2_s": {"300 K": 16, "600 K": 23, "900 K": 26}, "doping_at_that_power_factor_per_cm3": {"300 K": 3e+20, "600 K": 5e+20, "900 K": 5e+20}, "seebeck_coefficient_at_that_power_factor_microvolt_per_K": {"300 K": -176, "600 K": -187, "900 K": -192}, "gap_of_these_bands_eV": 3.23}, "structure": {"cell": {"a": 7.422, "b": 5.736, "c": 11.533}, "sites": [["Ba", "4c", 0.0218, 0.25, 0.2144], ["Ba", "4c", 0.3229, 0.25, 0.9157], ["W", "4c", 0.322, 0.25, 0.5657], ["O", "4a", 0, 0, 0], ["O", "4c", 0.225, 0.25, 0.4092], ["O", "4c", 0.4734, 0.25, 0.6947], ["O", "8d", 0.1768, 0.0104, 0.6143]], "relaxed_in": "r²SCAN", "starting_structure": "a calculated one from the Materials Project"}, "ground_state": {"method": "r²SCAN", "program": "dft", "energy_above_hull_meV_per_atom": 0, "magnetic_order": "none"}, "notes_on_the_results": {"notes": ["The bands have a gap of 3.23 eV, against a gap of 3.25 eV without spin–orbit coupling.", "Within 0.3 eV of their bottom, the conduction bands have minima at the zone-boundary point k = (0.5, 0, 0.5) (one valley, shared by 2 bands). Here k is in the reciprocal axes of the conventional cell. Valleys with a barrier of under 15 meV between them count as one. Where two bands cross, the interpolation can make the crossing look like a valley.", "The sums count the calculated bands' states within 1.2 eV of the band edges, with BoltzTraP2's limit on the Fermi function's argument (fd._FD_XMAX) set to 60. For the second set, our script finds the mean squared velocity at each energy in bins of 0.005 meV, on up to eight randomly shifted k-meshes.", "BoltzTraP2 interpolated the bands from 630 k-points that symmetry leaves distinct, and misses further points near the edges by about 1 meV. The crystal's lattice planes lie up to 11.5 Å apart, so each k-point near a band edge was put on a line of 16 across the zone, at right angles to those planes. As a check, the sums were repeated with lines of half as many, and with a Fourier series that is smoother from one line to the next, each time with other random shifts. That changes the given tables of Seebeck coefficients and conductivities by 2% or less, with a coefficient's size taken as at least 86 μV/K and at most 500.", "The values without an axis are for grains of all orientations side by side. It can conduct under 5% as well along a and along c as it does at best, so the coefficient there is of little use."]}, "run_times": {"this_property": ["r²SCAN+SOC single point with band energies, 6 runs (32 atoms, 16 k-points): from 42 s (bands at 24 k-points) to 9.8 min (bands at 144 k-points) on 16 vCPUs, summing to 30 min.", "BoltzTraP2, band interpolation and Boltzmann transport, 3 runs (32 atoms, 31 bands): from 27 s to 37 s (both of those: 630 irreducible k-points) on 4 vCPUs (AMD EPYC), summing to 93 s.", "BoltzTraP2, band interpolation and search for valleys (32 atoms, 31 bands, 205 irreducible k-points): 2 s on 4 vCPUs (Intel Xeon).", "Together these used 8.1 vCPU-hours."]}}